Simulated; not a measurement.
{"formula": "ZnV2O4", "space_group": "P1", "property": "magnetic ground state among collinear orders", "method": {"name": "r²SCAN+U (U = 1 eV on V)", "program": "dft", "known_error": "On oxides and halides with a U in our tests, it told rightly whether a magnet has a net moment or is an antiferromagnet in 158 of 184, missed measured ordered moments by 0.3 μB on average, and gave an order to 10 of 11 that really have none. Its competing phases and elements may have used any of our builds. Put on one zero, their energies agreed within 0.13 meV per atom in nine of ten, but about one magnetic run in fifty ended in another state."}, "notes": ["The moments are spins alone, and a site's is that within a sphere whose radius is about 0.4 of its atom's shortest bond.", "A label such as V9 counts that element's sites, in the structure's order.", "In our tests on oxides, the gap in r²SCAN with a U missed measured ones by 0.5 eV on average, and was about as often too wide as too narrow.", "With a U, an order of the d orbitals can distort a crystal far more than it really does."], "caution": "Some of these results are doubtful; see the notes after them.", "values": {"magnetic_order": "ferrimagnetic", "kind_of_order_is_decided_in_this_method": false, "net_moment_μB_per_formula_unit": 1.33, "magnetisation_T": 0.21, "site_moments_μB": {"V9": 1.46, "V3": 1.5, "V5": 1.5, "V11": 1.53, "V10": 1.51, "V4": -1.46, "V6": 1.51, "V7": 1.49, "V12": -1.47, "V2": -1.5, "V1": 1.52, "V8": -1.48}, "list_of_orders": [{"order": "spins opposed in 2/3 of the V–V pairs at 2.98 Å, 1/3 at 3.50 Å and 7/12 at 5.17 Å", "energy_meV_per_magnetic_atom": -20}, {"order": "spins opposed in 2/3 of the V–V pairs at 2.98 Å, 4/9 at 3.50 Å and 7/12 at 5.17 Å", "energy_meV_per_magnetic_atom": -19.9}, {"order": "spins opposed in 2/3 of the V–V pairs at 2.98 Å, half at 3.50 Å and 2/3 at 5.17 Å", "energy_meV_per_magnetic_atom": -19.8}, {"order": "spins opposed in 5/8 of the V–V pairs at 2.98 Å, 4/9 at 3.50 Å and half at 5.17 Å", "energy_meV_per_magnetic_atom": -19.7}, {"order": "the ground state's order (spins opposed in 5/8 of the V–V pairs at 2.98 Å, 4/9 at 3.50 Å and 5/8 at 5.17 Å)", "energy_meV_per_magnetic_atom": -18.0}, {"order": "parallel spins", "energy_meV_per_magnetic_atom": 0}]}, "structure": {"cell": {"a": 5.942, "b": 5.944, "c": 14.647, "alpha": 89.84, "beta": 89.7, "gamma": 60.16}, "sites": [["Zn", "1a", 0, 0, 0], ["Zn", "1a", 0.0006, 0.0002, 0.2462], ["Zn", "1a", 0.0125, 0.9934, 0.6232], ["Zn", "1a", 0.3433, 0.3286, 0.5808], ["Zn", "1a", 0.6695, 0.6646, 0.2886], ["Zn", "1a", 0.6709, 0.6652, 0.9171], ["V", "1a", 0.175, 0.6614, 0.7917], ["V", "1a", 0.1756, 0.1628, 0.7919], ["V", "1a", 0.3334, 0.3351, 0.9581], ["V", "1a", 0.338, 0.8296, 0.458], ["V", "1a", 0.3387, 0.3289, 0.3338], ["V", "1a", 0.4988, 0.5001, 0.1235], ["V", "1a", 0.4996, 0.9963, 0.1242], ["V", "1a", 0.6715, 0.1642, 0.7918], ["V", "1a", 0.6764, 0.6598, 0.6666], ["V", "1a", 0.8428, 0.3243, 0.4576], ["V", "1a", 0.8432, 0.8306, 0.4572], ["V", "1a", 0.9964, 0.4994, 0.1247], ["O", "1a", 0.0018, 0.0053, 0.8641], ["O", "1a", 0.0041, 0.9918, 0.3815], ["O", "1a", 0.0318, 0.4917, 0.8716], ["O", "1a", 0.166, 0.153, 0.5314], ["O", "1a", 0.1704, 0.6835, 0.5354], ["O", "1a", 0.1722, 0.6378, 0.0416], ["O", "1a", 0.1784, 0.179, 0.0465], ["O", "1a", 0.331, 0.828, 0.7133], ["O", "1a", 0.3364, 0.3365, 0.2029], ["O", "1a", 0.3446, 0.3207, 0.7171], ["O", "1a", 0.3572, 0.819, 0.199], ["O", "1a", 0.4836, 0.0272, 0.873], ["O", "1a", 0.4964, 0.4827, 0.8676], ["O", "1a", 0.5101, 0.979, 0.378], ["O", "1a", 0.5152, 0.5004, 0.3818], ["O", "1a", 0.6351, 0.1802, 0.0434], ["O", "1a", 0.6611, 0.6602, 0.049], ["O", "1a", 0.6791, 0.6636, 0.5356], ["O", "1a", 0.7002, 0.1473, 0.5336], ["O", "1a", 0.8234, 0.8252, 0.1967], ["O", "1a", 0.8264, 0.3548, 0.2012], ["O", "1a", 0.8474, 0.8354, 0.7157], ["O", "1a", 0.8572, 0.3102, 0.7119], ["O", "1a", 0.9891, 0.5059, 0.3805]], "relaxed_in": "r²SCAN+U (U = 1 eV on V)", "starting_structure": "a calculated one from the Materials Project"}, "ground_state": {"method": "r²SCAN+U", "program": "dft", "energy_above_hull_meV_per_atom": 49}, "notes_on_the_results": {"notes": ["By their coarse meshes of k-points, the list's energies can be several meV off.", "The crystal's relaxation began in space group P3m1 with 42 atoms in the primitive cell, and didn't keep that symmetry.", "The crystal lies 49 meV per atom above another structure of this formula, one from the Materials Project in space group I4_1/a.", "The magnetic order is undecided, since the lowest states are too close to rank with confidence. One of them has opposed spins and no net moment, and the values are for another. Spins are opposed in all of the V11–V4 pairs at 2.94 Å and in all of the V10–V4 pairs at 2.95 Å.", "This is the lowest state found from 67 collinear starts. The list's distances and energies, per V, are from rougher runs with fewer k-points, on the structure to which parallel spins first relaxed. With the two compared states relaxed and with the full k-points, this state lies 22 meV per V below parallel spins. The order that is lowest in the list ends 0.3 meV per V above this one. The list leaves out further states, from −19.6 up.", "Parallel spins gain 8.5 meV per V by a distortion that changes the crystal's symmetry, to which an opposed order led, and the comparison allows for that.", "The electrons with a U may settle in several states, and this is the lowest that a search found in this cell. The orbitals with a U have less symmetry than the starting structure, and the atoms were free to follow. A run that starts from free atoms' orbitals, with high parallel spins, ends instead in a metal. That lies 18 meV per atom above the lowest state that a search of the orbitals finds, with both on a starting guess that a learned potential had relaxed and DFT hadn't."]}}